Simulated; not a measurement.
{"formula": "Rh8Zn5B4", "space_group": "Cmmm", "property": "Seebeck coefficient against doping and temperature", "of": {"carriers": "electrons"}, "method": {"name": "Boltzmann equation at a constant relaxation time, on r²SCAN's bands with spin–orbit coupling", "program": "The DFT code and BoltzTraP2 26.3.1", "known_error": "In our tests on six undoped semimetals at 300 K, it had the wrong sign in four, and missed the measured coefficients by 9 to 177 μV/K. In later tests with the DFT code on ScAs and WSi₂, whose bands overlap by over 1 eV, it had the right signs, and missed their small coefficients by up to 7 μV/K. Our only test on a doped crystal whose bands overlap by over 0.1 eV in r²SCAN was Cu₃SbSe₄, which is really a semiconductor, and there it missed measured coefficients by up to 340 μV/K. Our checks add no k-points between the lines that a note describes, so a value can occasionally be off by several times what they show, above all where many bands cross near an edge, as in a supercell."}, "notes": ["Each mass is that of one parabolic band with as many electrons and the same conductivity or Seebeck coefficient. Those are of the electrons alone, and count the undoped crystal's own among them.", "The values without an axis are for grains of all orientations side by side.", "While one sign of carrier conducts, the coefficient depends on how the relaxation time changes with energy, and not on its length. The second set of values has scattering in proportion to the density of states, which in doped crystals missed measurements by more, nearly always falling short, and sometimes had the wrong sign. Among undoped semimetals it had the measured sign in CoSi, NbP, NbAs, TaAs and ScAs, but on r²SCAN's bands not in Fe₂VAl.", "Doping only moves the Fermi level in the static crystal's bands, which is crude at 10²¹ per cm³. Phonon drag and polarons are left out, and whether the crystal can be so doped or so heated isn't calculated."], "caution": "Some of these results are doubtful; see the notes after them.", "structure": {"cell": {"a": 8.422, "b": 16.947, "c": 2.838}, "sites": [["Rh", "4e", 0.25, 0.25, 0], ["Rh", "4i", 0, 0.1219, 0], ["Rh", "8p", 0.1736, 0.4072, 0], ["Zn", "2c", 0.5, 0, 0.5], ["Zn", "4h", 0.1466, 0, 0.5], ["Zn", "4j", 0, 0.304, 0.5], ["B", "8q", 0.1879, 0.155, 0.5]], "relaxed_in": "r²SCAN", "starting_structure": "a calculated one from the Materials Project"}, "values": {"net_doping_per_cm3": [1e+18, 1e+19, 1e+20, 1e+21], "seebeck_coefficient_microvolt_per_K": {"300 K": [3, 3, 3, 5], "600 K": [7, 7, 7, 9], "900 K": [9, 9, 9, 11]}, "seebeck_coefficient_with_scattering_by_density_of_states_microvolt_per_K": {"300 K": [0, 0, 0, 7], "600 K": [5, 5, 5, 10], "900 K": [4, 4, 5, 7]}, "seebeck_coefficient_by_axis_microvolt_per_K": {"a": {"300 K": [0, 0, 0, -1], "600 K": [0, 0, 0, 0], "900 K": [-2, -2, -2, -1]}, "b": {"300 K": [-1, -1, -1, 4], "600 K": [-2, -2, -1, 2], "900 K": [-7, -7, -6, -5]}, "c": {"300 K": [6, 6, 7, 8], "600 K": [14, 14, 14, 17], "900 K": [21, 21, 21, 23]}}, "conductivity_over_relaxation_time_1e18_per_ohm_m_s": {"300 K": [310, 310, 310, 300], "600 K": [300, 300, 300, 300], "900 K": [300, 300, 300, 290]}, "conductivity_over_relaxation_time_by_axis_1e18_per_ohm_m_s": {"a": {"300 K": [280, 280, 280, 280], "600 K": [280, 280, 280, 280], "900 K": [280, 280, 280, 280]}, "b": {"300 K": [160, 160, 160, 160], "600 K": [160, 160, 160, 160], "900 K": [160, 160, 160, 160]}, "c": {"300 K": [480, 480, 480, 460], "600 K": [480, 480, 480, 450], "900 K": [470, 470, 470, 450]}}, "undoped_seebeck_coefficient_microvolt_per_K": {"300 K": 3, "600 K": 7, "900 K": 9}, "undoped_seebeck_coefficient_with_scattering_by_density_of_states_microvolt_per_K": {"300 K": 0, "600 K": 5, "900 K": 4}, "undoped_seebeck_coefficient_by_axis_microvolt_per_K": {"a": {"300 K": 0, "600 K": 0, "900 K": -2}, "b": {"300 K": -1, "600 K": -2, "900 K": -7}, "c": {"300 K": 6, "600 K": 14, "900 K": 21}}, "undoped_conductivity_over_relaxation_time_1e18_per_ohm_m_s": {"300 K": 310, "600 K": 300, "900 K": 300}, "undoped_conductivity_over_relaxation_time_by_axis_1e18_per_ohm_m_s": {"a": {"300 K": 280, "600 K": 280, "900 K": 280}, "b": {"300 K": 160, "600 K": 160, "900 K": 160}, "c": {"300 K": 480, "600 K": 480, "900 K": 470}}, "undoped_carriers_of_each_sign_per_cm3": {"300 K": 5.8e+21, "600 K": 5.8e+21, "900 K": 5.8e+21}, "fermi_level_above_the_conduction_band_bottom_eV": {"300 K": [0.93, 0.93, 0.94, 0.99], "600 K": [0.93, 0.93, 0.94, 0.99], "900 K": [0.93, 0.93, 0.94, 0.99]}, "conductivity_mass_in_electron_masses": {"300 K": [1.4, 1.4, 1.4, 1.4], "600 K": [1.4, 1.4, 1.4, 1.4], "900 K": [1.4, 1.4, 1.4, 1.4]}, "seebeck_mass_in_electron_masses": {"300 K": [0.93, 0.93, 0.92, 0.81], "600 K": [0.88, 0.88, 0.88, 0.83], "900 K": [0.9, 0.9, 0.9, 0.9]}, "overlap_of_these_bands_eV": 1.84}, "ground_state": {"method": "r²SCAN", "program": "dft", "energy_above_hull_meV_per_atom": 5, "magnetic_order": "none"}, "notes_on_the_results": {"notes": ["The undoped crystal's own electrons and holes change the coefficient by 10 μV/K or more up to 10²¹ per cm³ at 300 K, up to 10²¹ at 600 K and up to 10²¹ at 900 K, and the second set's often at heavier doping and lower temperature too. Those values, of which some even have their sign reversed, hang on the overlap, and on giving electrons and holes the same relaxation time. r²SCAN can close a real gap.", "The bands have an overlap of 1.84 eV, against an overlap of 1.86 eV without spin–orbit coupling. A narrow gap or an overlap can change much with the method, and these results with it.", "Within 0.3 eV of their bottom, the conduction bands have minima at a point near k = (0.08, 1, 0.07) (2 valleys) and at a point near k = (0.29, 0.5, 0.03) (4 valleys, 0.01 eV higher). Here k is in the reciprocal axes of the conventional cell. Valleys with a barrier of under 15 meV between them count as one. Where two bands cross, the interpolation can make the crossing look like a valley.", "The sums count the calculated bands' states within 1.2 eV of the band edges, with BoltzTraP2's limit on the Fermi function's argument (fd._FD_XMAX) set to 60. For the second set, our script finds the mean squared velocity at each energy in bins of 0.005 meV, on up to eight randomly shifted k-meshes.", "BoltzTraP2 interpolated the bands from 2,212 k-points that symmetry leaves distinct, and misses further points in and around the overlap by about 3 meV. The crystal's lattice planes lie up to 8.5 Å apart, so each k-point near a band edge was put on a line of 12 across the zone, at right angles to those planes. As a check, the sums were repeated with lines of half as many, and with a Fourier series that is smoother from one line to the next, and on a coarser mesh of the interpolated bands, each time with other random shifts. That changes the given tables of Seebeck coefficients and conductivities by 3% or less, with a coefficient's size taken as at least 86 μV/K and at most 500.", "If the real crystal has a gap, even HSE06 may leave it too narrow or closed, since the structure was relaxed without one, which can move the bonds that set it.", "The undoped values hang on the overlap, and the coefficient above all on the assumption that electrons and holes have the same relaxation time.", "No doping that was calculated gives the coefficient the carriers' own sign, so they have no power factor."]}, "run_times": {"this_property": ["r²SCAN+SOC single point with band energies, 7 runs (17 atoms, 264 k-points): from 34 s (bands at 48 k-points) to 76 s (bands at 133 k-points) on 16 vCPUs (AMD EPYC), summing to 6.7 min.", "r²SCAN+SOC single point with band energies, 8 runs (17 atoms, 264 k-points): from 78 s (bands at 175 k-points) to 6.5 min (bands at 174 k-points) on 16 vCPUs (Intel Xeon), summing to 22 min.", "BoltzTraP2, band interpolation and Boltzmann transport, 4 runs (17 atoms, 24 bands): from 1.8 min to 4.2 min (both of those: 2,212 irreducible k-points) on 4 vCPUs (Intel Xeon), summing to 12 min.", "BoltzTraP2, band interpolation and search for valleys (17 atoms, 24 bands, 820 irreducible k-points): 21 s on 4 vCPUs (Intel Xeon).", "Together these used 8.4 vCPU-hours."]}}